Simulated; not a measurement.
{"series": "Cs through sheets with one chalcogen vacancy in the upper face", "what_changes": "the sheet", "about": "These values are gathered from the members' own records, and the series may have further members that aren't given here. A pair of members is compared in the methods that have both. The methods disagree on it if two put it in opposite orders, each by more than any stated margin, and it's otherwise too close to tell if one is within that margin. Signs are counted likewise. A percentage is null where the mean size is within the margin. Agreement between methods doesn't show that they're right.", "quantities": [{"quantity": "the barrier for one neutral atom to pass through, from where it lands on the upper face (0 where it falls into the opening; a low one can hide a deep trap, as it leaves out the energy to get away), in eV", "methods_and_checks": ["Plane-wave PAW DFT in our DFT code, on a neutral, free-standing sheet. r²SCAN+rVV10 (in TaS₂ and NbS₂, rev-vdW-DF2) relaxed the minima and paths, which the learned potential PET-MAD-S 1.6 proposed, and the other functionals are single points at its structures. The barriers are unchecked, as we found no measured one for a metal's passage through a known opening. Against related measurements, mostly on supported sheets or bulk crystals, r²SCAN+rVV10 missed two of our marks. Taking a top under the free atom's energy plus 0.3 eV as passable, it gave 4 of 5 reported outcomes (3 of them inferred with DFT's help), but not the only one that was blocked, Au at bilayer silica. For K on graphene it gave a binding 46% (0.46 eV) stronger, and a height just over 7% lower, than those on graphite, against marks of 25% and 7%. It met our marks on 6 bond lengths in graphene's holes (1.2% off on average; 4 are EXAFS fits of N-doped carbon powders) and on adatoms' sites and magnetism (5 of 6 right, but not Co's site). The search can miss a lower path or minimum. A second one, with other random starts and twice the effort, moved 5 of 58 random cases' barriers by over 0.1 eV: one down by 0.4 eV (53%), and four up by 8 to 14%. Another learned potential led DFT to a barrier over 0.1 eV lower in 2 of 27 (by 4 to 5%), and to such a deeper minimum in 1 of 28 (by 7% of its binding). Cells about twice as large moved 10 barriers by 0.05 eV on average (1.5% of their mean, but 45% of the smallest), and their binding energies by up to 7%, though the cases that depend most on the k-mesh weren't among them. In 4 cases VASP, on the same structures, differed by up to 0.02 eV in the barrier (at most 8%) and up to 0.13 eV in the binding energy (29% of that one)."], "members": [{"member": "monolayer 1H-MoSe₂", "r²SCAN+rVV10": 9.67, "HSE06+rVV10": 9.0, "rev-vdW-DF2": 9.26, "RPBE": 9.64}, {"member": "monolayer 1H-MoS₂", "r²SCAN+rVV10": 11.98, "HSE06+rVV10": 11.19, "rev-vdW-DF2": 11.53, "RPBE": 12.07}, {"member": "monolayer 1H-MoTe₂", "r²SCAN+rVV10": 5.07, "HSE06+rVV10": 5.35, "rev-vdW-DF2": 4.78, "RPBE": 4.3}, {"member": "monolayer 1H-NbS₂", "rev-vdW-DF2": 7.7, "r²SCAN+rVV10": 8.23, "RPBE": 7.92}, {"member": "monolayer 1H-TaS₂", "rev-vdW-DF2": 8.37, "r²SCAN+rVV10": 8.8, "RPBE": 8.69}, {"member": "monolayer 1H-WSe₂", "r²SCAN+rVV10": 10.61, "HSE06+rVV10": 10.17, "rev-vdW-DF2": 10.22, "RPBE": 10.67}, {"member": "monolayer 1H-WS₂", "r²SCAN+rVV10": 13.47, "HSE06+rVV10": 12.93, "rev-vdW-DF2": 13.05, "RPBE": 13.69}, {"member": "monolayer 1T-HfSe₂", "note": "The finer k-mesh moved r²SCAN+rVV10's barrier from 5.49 to 5.85 eV, so it probably depends on the cell's size too. On that mesh the guest leaves a band partly filled, which at this coverage costs an energy that a lone atom wouldn't pay.", "r²SCAN+rVV10": 5.85, "HSE06+rVV10": 5.56, "rev-vdW-DF2": 5.36, "RPBE": 5.7}, {"member": "monolayer 1T-HfS₂", "note": "The finer k-mesh moved r²SCAN+rVV10's barrier from 6.03 to 6.29 eV, so it probably depends on the cell's size too. On that mesh the guest leaves a band partly filled, which at this coverage costs an energy that a lone atom wouldn't pay.", "r²SCAN+rVV10": 6.29, "HSE06+rVV10": 6.04, "rev-vdW-DF2": 5.74, "RPBE": 6.18}, {"member": "monolayer 1T-PtSe₂", "r²SCAN+rVV10": 5.67, "HSE06+rVV10": 5.68, "rev-vdW-DF2": 5.05, "RPBE": 5.29}, {"member": "monolayer 1T-PtS₂", "r²SCAN+rVV10": 6.65, "HSE06+rVV10": 6.69, "rev-vdW-DF2": 6.31, "RPBE": 6.09}, {"member": "monolayer 1T-TiS₂", "r²SCAN+rVV10": 6.5, "HSE06+rVV10": 6.31, "rev-vdW-DF2": 5.9, "RPBE": 5.98}, {"member": "monolayer 1T-ZrS₂", "r²SCAN+rVV10": 5.41, "HSE06+rVV10": 4.99, "rev-vdW-DF2": 4.97, "RPBE": 5.19}, {"member": "monolayer GaS", "r²SCAN+rVV10": 5.32, "HSE06+rVV10": 5.18, "rev-vdW-DF2": 4.71, "RPBE": 5.17}, {"member": "monolayer GaSe", "note": "The finer k-mesh moved r²SCAN+rVV10's barrier from 4.68 to 5.20 eV, so it probably depends on the cell's size too.", "r²SCAN+rVV10": 5.2, "HSE06+rVV10": 4.88, "rev-vdW-DF2": 4.49, "RPBE": 4.65}, {"member": "monolayer InSe", "note": "The finer k-mesh moved r²SCAN+rVV10's barrier from 3.24 to 3.53 eV, so it probably depends on the cell's size too.", "r²SCAN+rVV10": 3.53, "HSE06+rVV10": 3.32, "rev-vdW-DF2": 2.99, "RPBE": 3.01}], "agreement": {"margin": 0.1, "all methods": {"on_each_member's_sign": {"agree": 16, "disagree": 0}, "on_each_pair's_order": {"agree": 112, "disagree": 6, "too_close_to_tell": 2}}, "rev-vdW-DF2 against r²SCAN+rVV10": {"on_each_member's_sign": {"agree": 16, "disagree": 0}, "on_each_pair's_order": {"agree": 116, "disagree": 1, "too_close_to_tell": 3}, "mean_difference": -0.489, "mean_absolute_difference_as_percent_of_the_mean_size": 6.6, "mean_absolute_difference_in_changes_between_members_as_percent_of_their_mean_size": 4.2}, "RPBE against r²SCAN+rVV10": {"on_each_member's_sign": {"agree": 16, "disagree": 0}, "on_each_pair's_order": {"agree": 116, "disagree": 1, "too_close_to_tell": 3}, "mean_difference": -0.251, "mean_absolute_difference_as_percent_of_the_mean_size": 4.0, "mean_absolute_difference_in_changes_between_members_as_percent_of_their_mean_size": 10.4}, "HSE06+rVV10 against r²SCAN+rVV10": {"on_each_member's_sign": {"agree": 14, "disagree": 0}, "on_each_pair's_order": {"agree": 86, "disagree": 4, "too_close_to_tell": 1}, "mean_difference": -0.281, "mean_absolute_difference_as_percent_of_the_mean_size": 4.5, "mean_absolute_difference_in_changes_between_members_as_percent_of_their_mean_size": 10.3}}}, {"quantity": "the atom's binding energy in the deepest minimum that was found at the opening with the sheet's atoms in their places, from the free atom (positive where it binds), in eV", "methods_and_checks": ["Plane-wave PAW DFT in our DFT code, on a neutral, free-standing sheet. r²SCAN+rVV10 (in TaS₂ and NbS₂, rev-vdW-DF2) relaxed the minima and paths, which the learned potential PET-MAD-S 1.6 proposed, and the other functionals are single points at its structures. The barriers are unchecked, as we found no measured one for a metal's passage through a known opening. Against related measurements, mostly on supported sheets or bulk crystals, r²SCAN+rVV10 missed two of our marks. Taking a top under the free atom's energy plus 0.3 eV as passable, it gave 4 of 5 reported outcomes (3 of them inferred with DFT's help), but not the only one that was blocked, Au at bilayer silica. For K on graphene it gave a binding 46% (0.46 eV) stronger, and a height just over 7% lower, than those on graphite, against marks of 25% and 7%. It met our marks on 6 bond lengths in graphene's holes (1.2% off on average; 4 are EXAFS fits of N-doped carbon powders) and on adatoms' sites and magnetism (5 of 6 right, but not Co's site). The search can miss a lower path or minimum. A second one, with other random starts and twice the effort, moved 5 of 58 random cases' barriers by over 0.1 eV: one down by 0.4 eV (53%), and four up by 8 to 14%. Another learned potential led DFT to a barrier over 0.1 eV lower in 2 of 27 (by 4 to 5%), and to such a deeper minimum in 1 of 28 (by 7% of its binding). Cells about twice as large moved 10 barriers by 0.05 eV on average (1.5% of their mean, but 45% of the smallest), and their binding energies by up to 7%, though the cases that depend most on the k-mesh weren't among them. In 4 cases VASP, on the same structures, differed by up to 0.02 eV in the barrier (at most 8%) and up to 0.13 eV in the binding energy (29% of that one)."], "members": [{"member": "monolayer 1H-MoSe₂", "r²SCAN+rVV10": 3.04, "HSE06+rVV10": 3.17, "rev-vdW-DF2": 2.59, "RPBE": 2.06}, {"member": "monolayer 1H-MoS₂", "r²SCAN+rVV10": 3.29, "HSE06+rVV10": 3.39, "rev-vdW-DF2": 2.88, "RPBE": 2.37}, {"member": "monolayer 1H-MoTe₂", "r²SCAN+rVV10": 2.89, "HSE06+rVV10": 3.11, "rev-vdW-DF2": 2.42, "RPBE": 1.9}, {"member": "monolayer 1H-NbS₂", "note": "In rev-vdW-DF2 a minimum away from the opening lies 0.08 eV deeper.", "rev-vdW-DF2": 3.54, "r²SCAN+rVV10": 3.82, "RPBE": 3.05}, {"member": "monolayer 1H-TaS₂", "note": "In rev-vdW-DF2 a minimum away from the opening lies 0.08 eV deeper.", "rev-vdW-DF2": 3.37, "r²SCAN+rVV10": 3.64, "RPBE": 2.86}, {"member": "monolayer 1H-WSe₂", "r²SCAN+rVV10": 2.68, "HSE06+rVV10": 2.73, "rev-vdW-DF2": 2.29, "RPBE": 1.73}, {"member": "monolayer 1H-WS₂", "r²SCAN+rVV10": 2.92, "HSE06+rVV10": 2.95, "rev-vdW-DF2": 2.56, "RPBE": 2.02}, {"member": "monolayer 1T-HfSe₂", "note": "The finer k-mesh moved r²SCAN+rVV10's barrier from 5.49 to 5.85 eV, so it probably depends on the cell's size too. On that mesh the guest leaves a band partly filled, which at this coverage costs an energy that a lone atom wouldn't pay.", "r²SCAN+rVV10": 2.68, "HSE06+rVV10": 2.58, "rev-vdW-DF2": 2.52, "RPBE": 2.08}, {"member": "monolayer 1T-HfS₂", "note": "The finer k-mesh moved r²SCAN+rVV10's barrier from 6.03 to 6.29 eV, so it probably depends on the cell's size too. On that mesh the guest leaves a band partly filled, which at this coverage costs an energy that a lone atom wouldn't pay.", "r²SCAN+rVV10": 2.89, "HSE06+rVV10": 2.83, "rev-vdW-DF2": 2.63, "RPBE": 2.28}, {"member": "monolayer 1T-PtSe₂", "r²SCAN+rVV10": 3.28, "HSE06+rVV10": 3.3, "rev-vdW-DF2": 2.86, "RPBE": 2.33}, {"member": "monolayer 1T-PtS₂", "r²SCAN+rVV10": 3.46, "HSE06+rVV10": 3.49, "rev-vdW-DF2": 3.05, "RPBE": 2.55}, {"member": "monolayer 1T-TiS₂", "r²SCAN+rVV10": 3.7, "HSE06+rVV10": 3.67, "rev-vdW-DF2": 3.36, "RPBE": 2.9}, {"member": "monolayer 1T-ZrS₂", "note": "In r²SCAN+rVV10 a minimum away from the opening lies 0.07 eV deeper.", "r²SCAN+rVV10": 3.01, "HSE06+rVV10": 2.88, "rev-vdW-DF2": 2.83, "RPBE": 2.48}, {"member": "monolayer GaS", "r²SCAN+rVV10": 2.58, "HSE06+rVV10": 2.47, "rev-vdW-DF2": 2.28, "RPBE": 1.88}, {"member": "monolayer GaSe", "note": "The finer k-mesh moved r²SCAN+rVV10's barrier from 4.68 to 5.20 eV, so it probably depends on the cell's size too.", "r²SCAN+rVV10": 2.62, "HSE06+rVV10": 2.52, "rev-vdW-DF2": 2.28, "RPBE": 1.87}, {"member": "monolayer InSe", "note": "The finer k-mesh moved r²SCAN+rVV10's barrier from 3.24 to 3.53 eV, so it probably depends on the cell's size too.", "r²SCAN+rVV10": 2.71, "HSE06+rVV10": 2.61, "rev-vdW-DF2": 2.42, "RPBE": 2.02}], "agreement": {"margin": 0.1, "all methods": {"on_each_member's_sign": {"agree": 16, "disagree": 0}, "on_each_pair's_order": {"agree": 84, "disagree": 14, "too_close_to_tell": 22}}, "rev-vdW-DF2 against r²SCAN+rVV10": {"on_each_member's_sign": {"agree": 16, "disagree": 0}, "on_each_pair's_order": {"agree": 96, "disagree": 0, "too_close_to_tell": 24}, "mean_difference": -0.333, "mean_absolute_difference_as_percent_of_the_mean_size": 10.8, "mean_absolute_difference_in_changes_between_members_as_percent_of_their_mean_size": 22.5}, "RPBE against r²SCAN+rVV10": {"on_each_member's_sign": {"agree": 16, "disagree": 0}, "on_each_pair's_order": {"agree": 89, "disagree": 5, "too_close_to_tell": 26}, "mean_difference": -0.802, "mean_absolute_difference_as_percent_of_the_mean_size": 26.1, "mean_absolute_difference_in_changes_between_members_as_percent_of_their_mean_size": 36.4}, "HSE06+rVV10 against r²SCAN+rVV10": {"on_each_member's_sign": {"agree": 14, "disagree": 0}, "on_each_pair's_order": {"agree": 71, "disagree": 1, "too_close_to_tell": 19}, "mean_difference": -0.00357, "mean_absolute_difference_as_percent_of_the_mean_size": 2.9, "mean_absolute_difference_in_changes_between_members_as_percent_of_their_mean_size": 31.0}}}]}